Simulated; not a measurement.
{"formula": "GaNbO4", "space_group": "P2/c", "property": "quasiparticle band gap", "method": {"name": "G₀W₀ from r²SCAN, without phonons or spin–orbit coupling, but for the values that name the coupling", "program": "dft", "known_error": "In our tests on 47 oxides of early transition metals, G₀W₀ from r²SCAN was nearly always too wide: by 0.3 eV on average against ten band gaps, and by 1.2 against 37 edges of absorption. With Ti, V or Cr that is probably partly because our basis is incomplete."}, "notes": ["For the gap with spin–orbit coupling, each band edge is moved as the coupling moves it in r²SCAN.", "Excitons absorb light below this gap: by some tens of meV in a covalent semiconductor, by up to several tenths of an eV in an oxide, and by 1 to 4 eV where molecular ions or separate groups, such as NO₂⁻ or VO₄³⁻, hold them.", "The DFT code gives the quasiparticle levels, and our own scripts extrapolate them in plane waves and k-points and interpolate them onto a denser mesh of k-points.", "Coordinates of k are in the reciprocal axes of the conventional cell."], "caution": "Some of these results are doubtful; see the notes after them.", "values": {"band_gap_eV": 4.92, "gap_type": "indirect, but nearly direct", "valence_top_at": "zone-boundary point k = (0, 0.5, 0)", "conduction_bottom_at": "near k = (0.06, 0, −0.44)", "least_direct_gap_eV": 4.95, "least_direct_gap_at": "zone-boundary point k = (0, 0.5, 0)", "numerical_error_eV": 0.07, "quasiparticle_weight_at_valence_top": 0.75, "quasiparticle_weight_at_conduction_bottom": 0.8, "gap_between_the_same_states_in_r²SCAN_eV": 3.63, "gap_between_the_same_states_with_bare_exchange_eV": 13.8, "band_gap_with_spin_orbit_eV": 4.92, "least_direct_gap_with_spin_orbit_eV": 4.95}, "structure": {"cell": {"a": 4.612, "b": 5.575, "c": 4.95, "beta": 90.89}, "sites": [["Ga", "2e", 0, 0.1657, 0.25], ["Nb", "2f", 0.5, 0.6849, 0.25], ["O", "4g", 0.2287, 0.1135, 0.9224], ["O", "4g", 0.2717, 0.3862, 0.4205]], "relaxed_in": "r²SCAN", "starting_structure": "a calculated one from the Alexandria database"}, "ground_state": {"method": "r²SCAN", "program": "dft", "energy_above_hull_meV_per_atom": 0, "band_gap_eV": 3.59, "magnetic_order": "none"}, "notes_on_the_results": {"notes": ["Other k-points, in another valley or along a flat band, lie so near an edge in energy that whether the gap is direct is too close to tell. Taken at face value, the valence band is 0.01 eV lower at Γ than at the zone-boundary point k = (0, 0.5, 0), and the conduction band is 0.03 eV higher at the zone-boundary point k = (0, 0.5, 0) than at a point near k = (0.06, 0, −0.44).", "In r²SCAN the valence-band top is at a point near k = (0.38, 0, −0.08), where G₀W₀'s band is too near its own top to tell which is higher.", "On 54 k-points, with the screening and the empty bands cut off at 100 eV, G₀W₀'s gap is an unconverged 4.73 eV. Extrapolating the mesh, from 32 and 54 points, changes that by −0.02 eV. Extrapolating the basis, by runs with harder PAW files and cutoffs of up to 260 eV on a coarser mesh, and by a remainder that is fitted to higher cutoffs in small cells, changes it by +0.21 eV. An edge lies between the mesh's points, where the correction is interpolated. The numerical error is about ±0.07 eV, mostly from the basis.", "Spin–orbit coupling changes r²SCAN's gap by under 0.02 eV."]}, "run_times": {"this_property": ["G₀W₀@r²SCAN quasiparticle energies with their ground state, 5 runs (12 atoms): from 6 s (4 k-points, 339 bands, 100 eV screening cutoff) to 41 s (4 k-points, 1,269 bands, 260 eV screening cutoff) on 4 vCPUs (AMD EPYC), summing to 1.7 min.", "G₀W₀@r²SCAN quasiparticle energies with their ground state (12 atoms, 54 k-points, 339 bands, 100 eV screening cutoff): 17 s on 16 vCPUs (AMD EPYC).", "r²SCAN single point with band energies, 2 runs (12 atoms, 72 k-points): 5 s (bands at 4 k-points) and 9 s (bands at 26 k-points) on 4 vCPUs (AMD EPYC).", "r²SCAN+SOC single point with band energies (12 atoms, 72 k-points, with a search for the band edges over many further k-points): 9 s on 16 vCPUs (AMD EPYC).", "Together these used 15 vCPU-minutes."]}}